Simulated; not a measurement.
{"formula": "Cs2CrCl5", "space_group": "P4/mmm", "property": "electric field gradients and quadrupole couplings", "method": {"name": "r²SCAN+U+rVV10 (U = 1 eV on Cr)", "program": "dft", "known_error": "In our tests on 74 crystals, none a known magnet or with a U, 83 quadrupole couplings lay typically 10% from the measured ones, but small ones can be far off, and in four salts with nearly degenerate d orbitals Fe's Mössbauer splittings were mostly 1.6 to 3 times too large."}, "notes": ["The gradients are for atoms at rest. Vzz is the tensor's principal value of largest size. A coupling is the size of eQVzz/h, for the isotope's tabulated quadrupole moment Q (Stone, IAEA, INDC(NDS)-0833, 2021). A site's number counts its element's sites in the structure's order.", "The gradients are those of the magnetic state, whose order, uneven filling of the orbitals or slight distortion can give a site a gradient or an asymmetry that the structure's symmetry forbids. Where it makes a site's atoms differ, the largest is given. An NQR line leaves out the hyperfine field of that order, which would split it.", "The remaining notes are on the crystal's structure and ground state.", "In our tests on five chlorides and bromides, the gap in r²SCAN with a U was up to 1.5 eV too narrow.", "r²SCAN+U+rVV10 can choose the wrong magnetic order, or give one to a crystal that really has none."], "structure": {"cell": {"a": 7.289, "c": 4.843}, "sites": [["Cs", "2e", 0, 0.5, 0.5], ["Cr", "1a", 0, 0, 0], ["Cl", "1b", 0, 0, 0.5], ["Cl", "4j", 0.2277, 0.2277, 0]], "relaxed_in": "r²SCAN+U+rVV10 (U = 1 eV on Cr)", "starting_structure": "a calculated one from the Alexandria database"}, "values": {"sites": {"Cs": {"Vzz_1e21_V_per_m2": 5.88, "asymmetry": 0.39, "isotope": "133Cs", "quadrupole_coupling_size_MHz": 0.487, "highest_NQR_line_MHz": 0.103}, "Cr": {"Vzz_1e21_V_per_m2": 7.18, "asymmetry": 0.0, "isotope": "53Cr", "quadrupole_coupling_size_MHz": 26.0, "highest_NQR_line_MHz": 13.0}, "Cl1": {"Vzz_1e21_V_per_m2": 18.6, "asymmetry": 0.0, "Vzz_axis": "along c (towards a neighbouring Cr)", "isotope": "35Cl", "quadrupole_coupling_size_MHz": 36.8, "highest_NQR_line_MHz": 18.4}, "Cl2": {"Vzz_1e21_V_per_m2": 12.2, "asymmetry": 0.15, "Vzz_axis": "at right angles to c (towards a neighbouring Cr)", "isotope": "35Cl", "quadrupole_coupling_size_MHz": 24.0, "highest_NQR_line_MHz": 12.1}}}, "ground_state": {"method": "r²SCAN+U+rVV10", "program": "dft", "energy_above_hull_meV_per_atom": 40, "magnetic_order": "antiferromagnetic"}, "notes_on_the_results": {"notes": ["By Löwdin's projections, Cl1's p orbital along the axis of Vzz holds 1.65 electrons, and the two across it 1.89 each on average; Cl2's p orbital along the axis of Vzz holds 1.70 electrons, and the two across it 1.87 each on average. These counts move charge from anions to cations, so they compare only between sites with like neighbours, and to about 0.03 electron. In our tests such counts followed large changes of a gradient, but not always those of about 10%."]}, "run_times": {"this_property": ["r²SCAN+U+rVV10 single point with electric field gradients (16 atoms, 72 k-points, spin-polarised): 23 s on 16 vCPUs (Intel Xeon).", "r²SCAN+U+rVV10 single point (16 atoms, 72 k-points, spin-polarised): 25 s on 16 vCPUs (Intel Xeon).", "Together these used 13 vCPU-minutes."]}}